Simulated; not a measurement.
{"series": "Ions by the loss of NMe2 from Si(NMe2)₃₋ₙ(OMe)ₙ, in the gas", "what_changes": "the number of NMe2 ligands that OMe replaces, n", "about": "These values are gathered from the members' own records, and the series may have further members that aren't given here. A pair of members is compared in the methods that have both. The methods disagree on it if two put it in opposite orders, each by more than any stated margin, and it's otherwise too close to tell if one is within that margin. Signs are counted likewise. A percentage is null where the mean size is within the margin. Agreement between methods doesn't show that they're right.", "quantities": [{"quantity": "the threshold at 0 K of dissociative attachment, with the electron on what is lost, in eV", "methods_and_checks": ["A threshold is the least energy that an electron has to bring for the parts at rest, with no barrier or resonance calculated, and a negative one means that the step gives out energy. Single points in PySCF, in a triple-zeta basis with diffuse functions (quadruple zeta for CCSD(T)), on ωB97X-D3(BJ) structures, with a shared spin–orbit shift and, unless the value is vertical, zero-point energy. A member may never have been made. Each ion has the lowest form that any start reached. Other isomers weren't searched for, and may lie lower. Thresholds of attachment aren't checked against measurements."], "members": [{"member": "e⁻ + Si(NMe2)3 → Si(NMe2)2 + NMe2⁻", "ωB97M-V": 1.41, "PBE0-D3(BJ)": 1.64, "r²SCAN-D4": 1.63, "B2GP-PLYP-D3(BJ)": 1.56}, {"member": "e⁻ + Si(NMe2)2(OMe) → Si(NMe2)(OMe) + NMe2⁻", "ωB97M-V": 1.26, "PBE0-D3(BJ)": 1.51, "r²SCAN-D4": 1.51, "B2GP-PLYP-D3(BJ)": 1.43, "CCSD(T)": 1.38}, {"member": "e⁻ + Si(NMe2)(OMe)2 → Si(OMe)2 + NMe2⁻", "ωB97M-V": 1.3, "PBE0-D3(BJ)": 1.57, "r²SCAN-D4": 1.6, "B2GP-PLYP-D3(BJ)": 1.5, "CCSD(T)": 1.45}], "agreement": {"margin": 0.05, "all methods": {"on_each_member's_sign": {"agree": 3, "disagree": 0}, "on_each_pair's_order": {"agree": 1, "disagree": 0, "too_close_to_tell": 2}}, "PBE0-D3(BJ) against ωB97M-V": {"on_each_member's_sign": {"agree": 3, "disagree": 0}, "on_each_pair's_order": {"agree": 2, "disagree": 0, "too_close_to_tell": 1}, "mean_difference": 0.25, "mean_absolute_difference_as_percent_of_the_mean_size": 18.9, "mean_absolute_difference_in_changes_between_members_as_percent_of_their_mean_size": 26.7}, "r²SCAN-D4 against ωB97M-V": {"on_each_member's_sign": {"agree": 3, "disagree": 0}, "on_each_pair's_order": {"agree": 1, "disagree": 0, "too_close_to_tell": 2}, "mean_difference": 0.257, "mean_absolute_difference_as_percent_of_the_mean_size": 19.4, "mean_absolute_difference_in_changes_between_members_as_percent_of_their_mean_size": 53.3}, "B2GP-PLYP-D3(BJ) against ωB97M-V": {"on_each_member's_sign": {"agree": 3, "disagree": 0}, "on_each_pair's_order": {"agree": 2, "disagree": 0, "too_close_to_tell": 1}, "mean_difference": 0.173, "mean_absolute_difference_as_percent_of_the_mean_size": 13.1, "mean_absolute_difference_in_changes_between_members_as_percent_of_their_mean_size": 33.3}, "CCSD(T) against ωB97M-V": {"on_each_member's_sign": {"agree": 2, "disagree": 0}, "on_each_pair's_order": {"agree": 0, "disagree": 0, "too_close_to_tell": 1}, "mean_difference": 0.135, "mean_absolute_difference_as_percent_of_the_mean_size": 10.5, "mean_absolute_difference_in_changes_between_members_as_percent_of_their_mean_size": null}}}, {"quantity": "the threshold at 0 K of dissociative ionisation, in eV", "methods_and_checks": ["A threshold is the least energy that an electron has to bring for the parts at rest, with no barrier or resonance calculated, and a negative one means that the step gives out energy. Single points in PySCF, in a triple-zeta basis with diffuse functions (quadruple zeta for CCSD(T)), on ωB97X-D3(BJ) structures, with a shared spin–orbit shift and, unless the value is vertical, zero-point energy. A member may never have been made. Each ion has the lowest form that any start reached. Other isomers weren't searched for, and may lie lower. The check that follows covers only the members that are marked as within it. On 16 measured thresholds of dissociative ionisation (of halomethanes, three hydrides and three carbonyls), ωB97M-V is off by a mean of 0.25 eV (2.1%), which passes the limit of 3% that was set beforehand, as do its trends."], "members": [{"member": "e⁻ + Si(NMe2)3 → Si(NMe2)2⁺ + NMe2 + 2 e⁻", "ωB97M-V": 9.44, "PBE0-D3(BJ)": 9.38, "r²SCAN-D4": 9.26, "B2GP-PLYP-D3(BJ)": 9.4}, {"member": "e⁻ + Si(NMe2)2(OMe) → Si(NMe2)(OMe)⁺ + NMe2 + 2 e⁻", "ωB97M-V": 9.84, "PBE0-D3(BJ)": 9.82, "r²SCAN-D4": 9.7, "B2GP-PLYP-D3(BJ)": 9.82, "CCSD(T)": 9.97}, {"member": "e⁻ + Si(NMe2)(OMe)2 → Si(OMe)2⁺ + NMe2 + 2 e⁻", "ωB97M-V": 10.36, "PBE0-D3(BJ)": 10.39, "r²SCAN-D4": 10.27, "B2GP-PLYP-D3(BJ)": 10.39, "CCSD(T)": 10.56}], "agreement": {"margin": 0.05, "all methods": {"on_each_member's_sign": {"agree": 3, "disagree": 0}, "on_each_pair's_order": {"agree": 3, "disagree": 0}}, "PBE0-D3(BJ) against ωB97M-V": {"on_each_member's_sign": {"agree": 3, "disagree": 0}, "on_each_pair's_order": {"agree": 3, "disagree": 0}, "mean_difference": -0.0167, "mean_absolute_difference_as_percent_of_the_mean_size": 0.4, "mean_absolute_difference_in_changes_between_members_as_percent_of_their_mean_size": 9.8}, "r²SCAN-D4 against ωB97M-V": {"on_each_member's_sign": {"agree": 3, "disagree": 0}, "on_each_pair's_order": {"agree": 3, "disagree": 0}, "mean_difference": -0.137, "mean_absolute_difference_as_percent_of_the_mean_size": 1.4, "mean_absolute_difference_in_changes_between_members_as_percent_of_their_mean_size": 9.8}, "B2GP-PLYP-D3(BJ) against ωB97M-V": {"on_each_member's_sign": {"agree": 3, "disagree": 0}, "on_each_pair's_order": {"agree": 3, "disagree": 0}, "mean_difference": -0.01, "mean_absolute_difference_as_percent_of_the_mean_size": 0.3, "mean_absolute_difference_in_changes_between_members_as_percent_of_their_mean_size": 7.6}, "CCSD(T) against ωB97M-V": {"on_each_member's_sign": {"agree": 2, "disagree": 0}, "on_each_pair's_order": {"agree": 1, "disagree": 0}, "mean_difference": 0.165, "mean_absolute_difference_as_percent_of_the_mean_size": 1.6, "mean_absolute_difference_in_changes_between_members_as_percent_of_their_mean_size": 13.5}}}]}